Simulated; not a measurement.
{"formula": "CsAl(NH2)4", "space_group": "P4/n", "property": "Seebeck coefficient against doping and temperature", "of": {"carriers": "holes"}, "method": {"name": "Boltzmann equation at a constant relaxation time, on HSE06's bands with spin–orbit coupling, as our own script fitted them to its levels and r²SCAN's", "program": "The DFT code and BoltzTraP2 26.3.1", "known_error": "In our only tests with gaps over 1 eV in r²SCAN, on three oxides and TiCoSb, whose gaps reach 2.2 eV, it fell short of all 14 measured coefficients, typically by a third."}, "notes": ["BoltzTraP2 interpolated the bands from 109 k-points that symmetry leaves distinct, and misses further points near the edges by about 2 meV.", "Each mass is that of one parabolic band with as many holes and the same conductivity or Seebeck coefficient.", "The values without an axis are for grains of all orientations side by side.", "While one sign of carrier conducts, the coefficient depends on how the relaxation time changes with energy, and not on its length. The second set of values has scattering in proportion to the density of states, which in doped crystals missed measurements by more, nearly always falling short, and sometimes had the wrong sign.", "Doping only moves the Fermi level in the static crystal's bands, which is crude at 10²¹ per cm³. Phonon drag and polarons are left out, and whether the crystal can be so doped or so heated isn't calculated.", "The remaining notes are on the crystal's structure and ground state.", "The gap in r²SCAN+rVV10 is typically 20 to 30% too narrow, by our tests."], "caution": "Some of these results are doubtful; see the notes after them.", "values": {"net_doping_per_cm3": [1e+18, 1e+19, 1e+20, 1e+21], "seebeck_coefficient_microvolt_per_K": {"300 K": [776, 578, 379, 181], "600 K": [809, 610, 412, 209], "900 K": [820, 622, 423, 220]}, "seebeck_coefficient_with_scattering_by_density_of_states_microvolt_per_K": {"300 K": [764, 566, 370, 180], "600 K": [807, 609, 410, 208], "900 K": [822, 624, 425, 223]}, "seebeck_coefficient_by_axis_microvolt_per_K": {"a": {"300 K": [775, 577, 378, 182], "600 K": [815, 616, 418, 216], "900 K": [828, 629, 430, 228]}, "c": {"300 K": [776, 578, 380, 180], "600 K": [806, 608, 409, 205], "900 K": [816, 618, 419, 216]}}, "conductivity_over_relaxation_time_1e18_per_ohm_m_s": {"300 K": [0.0042, 0.042, 0.42, 4.2], "600 K": [0.0037, 0.037, 0.37, 3.5], "900 K": [0.003, 0.03, 0.3, 2.9]}, "conductivity_over_relaxation_time_by_axis_1e18_per_ohm_m_s": {"a": {"300 K": [0.0021, 0.021, 0.21, 2.1], "600 K": [0.0019, 0.019, 0.19, 1.8], "900 K": [0.0016, 0.016, 0.16, 1.5]}, "c": {"300 K": [0.0084, 0.084, 0.84, 8.3], "600 K": [0.0073, 0.072, 0.72, 7.0], "900 K": [0.0058, 0.058, 0.58, 5.5]}}, "fermi_level_below_the_valence_band_top_eV": {"300 K": [-0.18, -0.12, -0.06, 0.01], "600 K": [-0.4, -0.28, -0.16, -0.03], "900 K": [-0.63, -0.45, -0.27, -0.08]}, "conductivity_mass_in_electron_masses": {"300 K": [6.7, 6.7, 6.7, 6.8], "600 K": [7.7, 7.7, 7.7, 7.9], "900 K": [9.4, 9.4, 9.4, 9.9]}, "seebeck_mass_in_electron_masses": {"300 K": [8.9, 8.9, 8.8, 8.1], "600 K": [5.8, 5.7, 5.7, 5.2], "900 K": [4.2, 4.2, 4.2, 3.8]}, "highest_power_factor_over_relaxation_time_1e10_W_per_m_K2_s": {"300 K": 14, "600 K": 15, "900 K": 14}, "doping_at_that_power_factor_per_cm3": {"300 K": 1e+21, "600 K": 1e+21, "900 K": 1e+21}, "seebeck_coefficient_at_that_power_factor_microvolt_per_K": {"300 K": 181, "600 K": 209, "900 K": 220}, "gap_of_these_bands_eV": 4.94}, "structure": {"origin_choice": 2, "cell": {"a": 7.392, "c": 5.208}, "sites": [["Cs", "2c", 0.25, 0.25, 0.2486], ["Al", "2a", 0.25, 0.75, 0], ["N", "8g", 0.0763, 0.6696, 0.2284], ["H", "8g", 0.0341, 0.4101, 0.7958], ["H", "8g", 0.0702, 0.7279, 0.4043]], "relaxed_in": "r²SCAN+rVV10", "starting_structure": "a calculated one from the Materials Project"}, "ground_state": {"method": "r²SCAN+rVV10", "program": "dft", "energy_above_hull_meV_per_atom": 0, "magnetic_order": "none"}, "notes_on_the_results": {"notes": ["The holes are so heavy that they may hop rather than move in bands, which the calculation assumes.", "The bands are r²SCAN's, corrected by a fit to HSE06's own levels at 52 k-points. Near the edges the fit misses a point that is left out of it by about 1 meV, on average.", "The bands have a gap of 4.94 eV, against a gap of 4.07 eV in r²SCAN with spin–orbit coupling.", "Within 0.3 eV of their top, the valence bands have maxima at a point near k = (0.46, 0.46, 0.1) (one valley) and at M (one valley, 0.03 eV lower). Here k is in the reciprocal axes of the conventional cell. Valleys with a barrier of under 15 meV between them count as one.", "The highest power factor is sought among the dopings of 10¹⁷ to 10²¹ per cm³ that give the coefficient the carriers' own sign, and leave the Fermi level within 0.5 eV of the gap. At 300, 600 and 900 K it is still rising at one of those limits."]}, "run_times": {"this_property": ["r²SCAN single point (28 atoms, 45 k-points): 7 s on 4 vCPUs (AMD EPYC).", "r²SCAN single point (28 atoms, 128 k-points): 6 s on 16 vCPUs (AMD EPYC).", "r²SCAN single point with band energies, 2 runs (28 atoms, 45 k-points): 5 s (bands at 48 k-points) and 5 s (bands at 28 k-points) on 16 vCPUs (AMD EPYC).", "r²SCAN single point with band energies (28 atoms, 45 k-points, bands at 15 k-points): 9 s on 4 vCPUs (AMD EPYC).", "r²SCAN+SOC single point with band energies, 5 runs (28 atoms, 45 k-points): from 8 s (bands at 7 k-points) to 29 s (bands at 85 k-points) on 16 vCPUs (AMD EPYC), summing to 74 s.", "Gaussian-process model of a hybrid's correction to the bands, 3 runs: 1 s each on 4 vCPUs (Intel Xeon), summing to 3 s.", "HSE06+SOC single point with band energies, 2 runs (28 atoms, 16 k-points, light settings): 1.8 min (bands at 25 k-points) and 1.8 min (bands at 20 k-points) on 16 vCPUs (AMD EPYC).", "BoltzTraP2, band interpolation and Boltzmann transport (28 atoms, 10 bands, 109 irreducible k-points): 4 s on 4 vCPUs (Intel Xeon).", "BoltzTraP2, band interpolation and search for valleys (28 atoms, 10 bands, 109 irreducible k-points): 2 s on 4 vCPUs (Intel Xeon).", "Together these used 84 vCPU-minutes."]}}